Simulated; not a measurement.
{"material": "amorphous SiO₂/largely crystalline HfO₂ with an oxide layer of 50% Gd and 50% Zr", "family": "dipole layers between amorphous silica and largely crystalline hafnia", "design": {"dopant": "Gd", "codopant": "Zr", "share": 50}, "added_cations_1e14_per_cm2": {"Gd": 3.63, "Zr": 3.63}, "method": "Learned potentials made this structure. NEP89 quenched the two films, and PET-MAD relaxed them, and then, with every mass set to 25 u, melted the middle of the stack at 5000 K, held it at 3200 K for 4.5 ps, cooled it to 1400 K in 9 ps and then to 100 K, and relaxed it. r²SCAN in VASP at 420 eV (PAW, Γ point, dipole correction) then relaxed it for up to 12 steps, towards 0.12 eV/Å. Atoms tagged 0 stayed where the potentials put them, and those tagged 2 moved as one body. A threshold shift is the vacuum step of a blank, which is the same stack with a layer of HfO₂, less this stack's. The learned potential is poor for open 4f shells, so it melted Y in place of Gd, and only the DFT relaxation tells the two apart. There Gd is trivalent, with its 4f electrons held in the core, so their levels are left out of the gap. Our DFT code has no PAW file of Eu, Gd or Yb with 4f in the core, so VASP calculated these cells. The undoped ones are our DFT code's.", "check_against_measurements": "This method missed its check: for six elements, differences between mean shifts were 0.32 V off, where 0.25 was allowed and predicting no change gives 0.44. That supports a large change's direction, and not its size. The other quantities are unchecked. Measured with Gd alone, in other stacks: about −0.35 V from a cap of unknown dose, though +0.11 V without the gate's silicon overlayer (Caraveo-Frescas et al., Applied Physics Letters, 2012). No measured shift was compared for Zr.", "limits": "There is no silicon channel, gate metal or fixed charge, and the layer was put at the interface by hand. The potentials have no explicit long-range electrostatics. PET-MAD's energies favour large dipoles more than r²SCAN's do, so it probably exaggerates differences between layers. The slab's free faces can set its gap. The melt's height is fixed by an assumed volume for each oxide, which the added thickness mostly repeats.", "note": "This is one small glass. Its step scatters from glass to glass by 0.6 to 1.2 V, depending on the layer, so only the mean of many is a prediction. A state's shares are of its weight inside VASP's PAW spheres, and another division would give other shares.", "zero_of_the_shifts": "The blank only adds HfO₂ to HfO₂, which should shift nothing, yet its vacuum step lies 0.26 ± 0.05 V from that of the stack with no layer, for an unknown cause. So the zero of these shifts is unsure by about that much, and those from the blank were mostly more negative than the measured ones. This layer's mean shift is negative from the blank and positive from the stack with no layer, so the calculation doesn't show which way it moves a threshold.", "threshold_shift_of_all_cells_V": {"mean": -0.202, "standard_error": 0.063, "cells": 128, "mean_from_the_stack_with_no_layer": 0.063}, "r2SCAN": {"vacuum_step_hafnia_less_silica_eV": -2.193, "slab_gap_eV": 3.497, "highest_filled_state_shares": {"O": 0.96, "Si": 0.01, "Hf": 0.0, "Zr": 0.01, "Gd": 0.02}, "lowest_empty_state_shares": {"O": 0.15, "Si": 0.0, "Hf": 0.85, "Zr": 0.0, "Gd": 0.0}, "threshold_shift_V": 0.513, "largest_force_left_eV_per_angstrom": 0.953, "dopants": {"Gd": {"effective_coordination_number": 6.16, "oxygen_bond_angstrom": 2.372, "share_of_its_oxygens_on_Si": 0.23, "share_of_its_oxygens_on_Hf": 0.68}, "Zr": {"effective_coordination_number": 5.17, "oxygen_bond_angstrom": 2.084, "share_of_its_oxygens_on_Si": 0.35, "share_of_its_oxygens_on_Hf": 0.5}}, "Si_O_Si_bridges": 43, "oxygens_on_one_Si": 10, "O_O_bonds": 0}, "structure_from_the_learned_potentials": {"cell_angstrom": [10.5, 10.5, 29.0], "elements": "O O Si O O Si O Si Si O O O Si O O O O O O O O O O Si O O O O O Si Si O Si Si O O O O Si O O O O Si Si O Si Si Si O O Si Si O Si O O O Si O O O Si O Si O O Si O O O Si O O Hf O O O Hf O Hf O O O O O O Hf O O Hf O O O O O Hf O Hf O Hf O Hf O Hf Hf O Hf Hf Hf O Hf O O Hf O O Hf O Hf O Hf O O O O O O O O Hf Hf O Hf O O O O Hf O Hf O O O O Zr O O Zr O O Zr O O Gd Gd Gd O Gd O O O O Zr O O", "tags": "1011100100000111101111000110011001011110001000101000001011010010000110101212212112111221121111211222112222122221212121221122122111121112222112121111111111111111111111", "positions_angstrom": [[6.89, 8.323, 11.494], [4.267, 9.809, 8.697], [9.169, 0.462, 11.613], [9.167, 6.782, 12.979], [2.508, 1.191, 10.051], [1.011, 0.326, 6.65], [6.202, 9.382, 6.777], [5.622, 0.801, 14.356], [4.406, 6.244, 7.118], [1.91, 1.123, 5.548], [3.037, 5.492, 7.509], [6.726, 3.792, 5.089], [10.164, 8.204, 6.537], [0.884, 6.073, 10.003], [5.788, 10.443, 15.744], [2.215, 1.982, 12.611], [0.194, 0.843, 11.238], [7.624, 4.59, 7.507], [2.208, 9.155, 10.337], [5.498, 7.754, 13.723], [8.89, 4.407, 11.272], [8.269, 1.877, 11.555], [8.337, 10.475, 7.767], [10.288, 6.881, 9.078], [7.386, 8.302, 8.816], [2.356, 3.985, 9.254], [6.74, 1.999, 14.463], [5.408, 3.419, 7.371], [9.9, 5.67, 8.072], [2.698, 8.832, 11.866], [5.646, 8.758, 12.459], [10.489, 1.35, 7.355], [3.357, 1.663, 6.075], [1.596, 4.668, 10.458], [8.288, 2.269, 6.435], [1.781, 7.55, 12.433], [2.664, 5.169, 11.576], [0.564, 5.177, 13.076], [8.011, 8.453, 10.307], [9.252, 4.658, 5.585], [2.946, 2.609, 7.356], [0.332, 9.541, 5.924], [4.281, 8.519, 11.629], [2.288, 4.052, 7.684], [7.985, 3.82, 6.117], [8.599, 2.178, 9.071], [8.185, 3.106, 10.429], [4.647, 9.438, 7.156], [2.746, 10.27, 9.265], [0.233, 6.815, 5.902], [1.908, 10.267, 7.874], [6.268, 4.406, 8.36], [8.918, 1.454, 7.674], [4.84, 5.424, 5.753], [9.39, 5.176, 12.702], [10.433, 8.205, 8.151], [2.557, 9.916, 13.013], [6.769, 3.8, 9.822], [7.622, 9.087, 7.43], [9.195, 7.325, 10.231], [4.16, 0.255, 6.303], [5.475, 5.844, 8.327], [1.488, 1.832, 11.205], [4.175, 7.852, 6.909], [10.364, 5.351, 6.54], [8.543, 8.26, 6.378], [1.026, 4.237, 6.683], [1.989, 5.966, 12.801], [8.571, 0.583, 16.434], [4.233, 2.712, 5.159], [8.628, 9.934, 10.484], [5.255, 3.833, 5.774], [0.775, 5.526, 18.008], [6.619, 0.651, 23.851], [4.274, 4.362, 18.565], [6.622, 4.15, 23.861], [1.368, 0.649, 23.851], [8.314, 9.187, 18.201], [2.664, 9.391, 23.482], [5.773, 9.382, 18.152], [7.152, 5.909, 19.733], [9.389, 2.398, 22.092], [3.101, 8.947, 18.558], [0.172, 0.53, 20.231], [5.928, 5.085, 14.933], [9.061, 7.65, 23.903], [6.667, 5.897, 21.899], [4.66, 6.619, 15.046], [2.567, 0.918, 19.337], [6.664, 9.4, 21.894], [1.569, 5.811, 19.79], [0.558, 9.592, 17.968], [3.344, 6.203, 19.024], [5.478, 7.73, 20.134], [6.668, 2.407, 21.897], [9.887, 4.402, 16.221], [9.56, 4.357, 18.24], [1.416, 5.895, 21.899], [2.666, 2.394, 23.485], [6.62, 7.652, 23.852], [6.614, 2.347, 19.781], [7.966, 0.84, 19.51], [7.916, 9.397, 23.478], [4.136, 9.393, 22.092], [0.002, 0.648, 22.378], [7.916, 2.396, 23.482], [5.316, 2.516, 18.017], [7.916, 5.897, 23.484], [2.665, 5.892, 23.487], [0.001, 7.647, 22.378], [3.809, 7.644, 23.909], [1.719, 8.85, 16.424], [3.814, 4.143, 23.911], [3.297, 7.393, 16.422], [5.25, 7.645, 22.381], [0.796, 7.655, 20.168], [4.138, 5.895, 22.098], [9.453, 0.41, 18.193], [1.368, 7.644, 23.854], [0.005, 4.148, 22.382], [5.446, 4.067, 20.273], [1.578, 9.511, 19.75], [9.061, 0.645, 23.902], [9.388, 9.399, 22.086], [4.284, 1.728, 14.662], [3.809, 0.639, 23.905], [1.418, 2.404, 21.898], [7.979, 3.938, 19.596], [0.166, 4.23, 20.21], [10.344, 2.34, 18.266], [4.653, 7.586, 18.174], [5.255, 4.147, 22.385], [3.87, 4.354, 16.566], [1.244, 2.343, 19.785], [0.696, 2.135, 14.991], [4.141, 2.397, 22.098], [1.414, 9.396, 21.895], [9.064, 4.146, 23.905], [5.25, 0.645, 22.379], [5.479, 0.665, 20.239], [7.002, 9.274, 19.835], [1.372, 4.147, 23.86], [5.751, 10.297, 13.07], [9.389, 5.898, 22.095], [8.662, 4.392, 13.912], [2.131, 0.953, 14.354], [2.868, 10.482, 16.226], [0.629, 7.268, 15.439], [9.903, 8.429, 14.025], [2.601, 3.797, 19.497], [8.021, 7.608, 20.226], [7.247, 9.266, 16.492], [2.904, 5.834, 14.14], [0.802, 3.318, 10.919], [1.391, 5.282, 15.871], [9.042, 2.494, 15.126], [7.99, 5.739, 15.745], [5.969, 7.485, 16.43], [4.207, 0.448, 17.934], [8.381, 5.948, 18.011], [9.189, 10.134, 13.026], [5.725, 5.783, 18.302], [7.461, 3.595, 16.522], [5.654, 3.287, 15.791], [8.422, 8.12, 15.316], [0.746, 9.761, 14.927]]}, "structure_after_r2SCAN": {"cell_angstrom": [10.5, 10.5, 29.0], "elements": "O O Si O O Si O Si Si O O O Si O O O O O O O O O O Si O O O O O Si Si O Si Si O O O O Si O O O O Si Si O Si Si Si O O Si Si O Si O O O Si O O O Si O Si O O Si O O O Si O O Hf O O O Hf O Hf O O O O O O Hf O O Hf O O O O O Hf O Hf O Hf O Hf O Hf Hf O Hf Hf Hf O Hf O O Hf O O Hf O Hf O Hf O O O O O O O O Hf Hf O Hf O O O O Hf O Hf O O O O Zr O O Zr O O Zr O O Gd Gd Gd O Gd O O O O Zr O O", "tags": "1011100100000111101111000110011001011110001000101000001011010010000110101212212112111221121111211222112222122221212121221122122111121112222112121111111111111111111111", "positions_angstrom": [[6.789, 8.047, 11.378], [4.267, 9.809, 8.697], [9.047, 0.466, 11.675], [9.074, 6.608, 12.791], [2.472, 1.081, 10.094], [1.011, 0.326, 6.65], [6.202, 9.382, 6.777], [5.423, 0.449, 14.14], [4.406, 6.244, 7.118], [1.91, 1.123, 5.548], [3.037, 5.492, 7.509], [6.726, 3.792, 5.089], [10.164, 8.204, 6.537], [0.865, 6.014, 9.987], [5.566, 10.059, 15.501], [2.031, 1.894, 12.611], [0.074, 0.755, 11.183], [7.624, 4.59, 7.507], [2.133, 9.009, 10.234], [5.46, 7.441, 13.558], [8.87, 4.361, 11.082], [8.168, 1.882, 11.543], [8.337, 10.475, 7.767], [10.288, 6.881, 9.078], [7.386, 8.302, 8.816], [2.396, 3.949, 9.25], [6.514, 1.658, 14.243], [5.408, 3.419, 7.371], [9.9, 5.67, 8.072], [2.588, 8.594, 11.747], [5.509, 8.44, 12.283], [10.489, 1.35, 7.355], [3.357, 1.663, 6.075], [1.542, 4.58, 10.411], [8.288, 2.269, 6.435], [1.632, 7.371, 12.397], [2.569, 5.022, 11.581], [0.412, 4.935, 13.013], [7.971, 8.373, 10.306], [9.252, 4.658, 5.585], [2.946, 2.609, 7.356], [0.332, 9.541, 5.924], [4.129, 8.119, 11.506], [2.288, 4.052, 7.684], [7.985, 3.82, 6.117], [8.599, 2.178, 9.071], [8.108, 3.062, 10.376], [4.647, 9.438, 7.156], [2.729, 10.199, 9.258], [0.233, 6.815, 5.902], [1.908, 10.267, 7.874], [6.268, 4.406, 8.36], [8.918, 1.454, 7.674], [4.84, 5.424, 5.753], [9.26, 5.008, 12.56], [10.433, 8.205, 8.151], [2.519, 9.74, 12.85], [6.69, 3.744, 9.806], [7.622, 9.087, 7.43], [9.209, 7.32, 10.221], [4.16, 0.255, 6.303], [5.475, 5.844, 8.327], [1.379, 1.728, 11.162], [4.175, 7.852, 6.909], [10.364, 5.351, 6.54], [8.543, 8.26, 6.378], [1.026, 4.237, 6.683], [1.82, 5.783, 12.788], [8.343, 0.189, 16.184], [4.233, 2.712, 5.159], [8.468, 9.868, 10.633], [5.255, 3.833, 5.774], [0.46, 4.951, 17.711], [6.287, 0.18, 23.545], [3.943, 3.925, 18.324], [6.29, 3.68, 23.555], [1.036, 0.178, 23.546], [8.045, 8.767, 17.965], [2.332, 8.921, 23.177], [5.494, 8.918, 17.903], [6.827, 5.453, 19.458], [9.057, 1.928, 21.786], [2.805, 8.488, 18.35], [-0.162, 0.068, 19.948], [5.648, 4.696, 14.805], [8.729, 7.18, 23.598], [6.335, 5.427, 21.593], [4.522, 6.324, 14.8], [2.228, 0.452, 19.113], [6.332, 8.93, 21.588], [1.222, 5.333, 19.464], [0.286, 9.166, 17.692], [2.982, 5.759, 18.649], [5.158, 7.262, 19.875], [6.336, 1.937, 21.591], [9.552, 3.96, 15.946], [9.21, 3.857, 17.946], [1.084, 5.424, 21.593], [2.334, 1.924, 23.179], [6.288, 7.181, 23.547], [6.324, 1.914, 19.508], [7.65, 0.399, 19.246], [7.584, 8.927, 23.172], [3.804, 8.923, 21.786], [-0.33, 0.178, 22.072], [7.584, 1.926, 23.176], [5.076, 2.101, 17.783], [7.584, 5.427, 23.178], [2.333, 5.422, 23.181], [-0.331, 7.177, 22.072], [3.477, 7.174, 23.604], [1.53, 8.458, 16.198], [3.482, 3.673, 23.605], [3.276, 7.258, 16.133], [4.918, 7.175, 22.076], [0.461, 7.183, 19.858], [3.806, 5.425, 21.793], [9.174, -0.032, 17.945], [1.036, 7.174, 23.548], [-0.327, 3.678, 22.076], [5.114, 3.605, 20.005], [1.261, 9.043, 19.465], [8.729, 0.175, 23.597], [9.056, 8.928, 21.78], [4.084, 1.363, 14.481], [3.477, 0.169, 23.599], [1.086, 1.934, 21.592], [7.646, 3.476, 19.332], [-0.177, 3.755, 19.93], [10.056, 1.876, 17.984], [4.376, 7.142, 17.928], [4.923, 3.677, 22.08], [3.491, 3.73, 16.374], [0.923, 1.891, 19.511], [0.655, 2.037, 14.932], [3.809, 1.927, 21.792], [1.082, 8.925, 21.59], [8.732, 3.675, 23.599], [4.918, 0.175, 22.074], [5.169, 0.213, 19.957], [6.712, 8.836, 19.56], [1.04, 3.677, 23.554], [5.552, 9.996, 12.83], [9.057, 5.427, 21.789], [8.42, 4.189, 13.667], [2.024, 0.671, 14.24], [2.643, 10.147, 16.069], [0.43, 7.014, 15.16], [9.792, 8.151, 13.938], [2.265, 3.349, 19.234], [7.681, 7.16, 19.946], [6.994, 8.874, 16.249], [2.74, 5.542, 14.09], [0.732, 3.211, 10.799], [1.224, 4.33, 15.576], [8.759, 2.076, 14.791], [7.744, 5.409, 15.561], [5.875, 7.029, 16.222], [3.964, 0.058, 17.77], [8.109, 5.504, 17.823], [9.042, 10.353, 13.184], [5.401, 5.322, 18.027], [7.243, 3.143, 16.345], [5.408, 2.879, 15.632], [8.235, 7.793, 15.108], [0.646, 9.514, 14.728]]}, "run_times": ["melt and quench of 2 cells with the learned potential PET-MAD, 64 runs (166 atoms): 2,068 to 4,930 s each on 4 vCPUs (AMD EPYC, Intel Xeon).", "r²SCAN relaxation in VASP, 128 runs (166 atoms): 1,004 to 11,550 s each on 16 vCPUs (AMD EPYC, Intel Xeon).", "HSE06 single point in VASP, 4 runs (166 atoms): 1,607 to 2,056 s each on 16 vCPUs (AMD EPYC, Intel Xeon)."]}